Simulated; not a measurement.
{"material": "amorphous Al₀.₆Si₀.₄O₁.₇ on GaAs", "family": "amorphous insulators on silicon, germanium and other cubic channels", "design": {"channel": "GaAs", "host": "Al", "guest": "Si", "share": 0.4, "nitrogen": 0}, "what": "one cell of amorphous Al₀.₆Si₀.₄O₁.₇", "formula": "Al26O73Si17", "method": "Quenched from the melt with the learned potential PET-MAD, which also gave the vibrations, and relaxed with its cell in r²SCAN (our DFT code). The gap with vibrations is from one snapshot, so its difference from the gap at rest is noisy. A gap is at Γ. It passes over one filled level for every 20 anions, and up to as many empty ones that are spread over fewer than ten atoms. The optical permittivity is from r²SCAN in VASP.", "check_against_measurements": {"summary": "This method failed its check, against internal photoemission from one group on 12 channels and photoemission from seven groups on silicon. Between channels, a change in the insulator's conduction edge over the channel's valence edge was 0.68 eV off (root mean square), where 0.5 was allowed and predicting no change gives 0.70. A change of insulator was 0.69 eV off for electrons, against 0.64, and 0.87 for holes, against 0.92. Without silica, both were about twice as far off as predicting no change. Against internal photoemission, the conduction edges of insulators other than silica lay 0.5 eV too low on silicon, on average, and 0.5 eV too high on germanium. Barriers for holes were 0.7 eV too high on average, and Al₂O₃'s and HfO₂'s on silicon 0.9 to 2.3 eV too high. Nine of the alloy channels weren't compared, SiGe among them. The channel's gap, which the barrier for electrons subtracts, is unchecked, as are the density, the permittivity and the bonds.", "properties": {}}, "caveats": ["By our own rule, a cell is partly crystallised if its cations' strongest Bragg peak is over half a perfect crystal's. Glassy ones have 0.15 to 0.4 of it, and some lie between.", "The hybrid's gaps of these glasses can miss those of real films by about 2 eV either way. Silica's is 9.9 eV against a measured 8.9 (Afanas'ev and Stesmans, 2000)."], "quench_ps": 13.8, "partly_crystallised": false, "density_g_cm3": 2.575, "optical_permittivity_zz": 2.414, "gap_ev": {"r2scan": 4.845, "hse06": 5.95, "dielectric_dependent_pbe0": 8.392, "dielectric_dependent_pbe0_with_vibrations": 8.117}, "cations": {"Al": {"anions_around": 4.308, "median_bond_angstrom": 1.793}, "Si": {"anions_around": 4.0, "median_bond_angstrom": 1.623}}, "largest_force_left_ev_angstrom": 0.033, "structure_from_learned_potential": {"lattice_angstrom": [[11.563, 0.0, 0.0], [0.0, 11.563, 0.0], [0.0, 0.0, 11.563]], "sites_fractional": [["Al", 0.6254, 0.2949, 0.4038], ["O", 0.3918, 0.9923, 0.9697], ["O", 0.834, 0.5646, 0.902], ["O", 0.1908, 0.1742, 0.5629], ["O", 0.4323, 0.663, 0.7722], ["O", 0.3456, 0.7974, 0.3872], ["Al", 0.1132, 0.9834, 0.7766], ["Al", 0.0209, 0.4577, 0.3714], ["O", 0.1075, 0.3573, 0.4388], ["Si", 0.7969, 0.4572, 0.2553], ["O", 0.3252, 0.3269, 0.4904], ["O", 0.8597, 0.3227, 0.9198], ["Si", 0.3102, 0.043, 0.0885], ["Si", 0.2907, 0.705, 0.127], ["O", 0.5118, 0.417, 0.4181], ["O", 0.6292, 0.3045, 0.018], ["O", 0.5826, 0.8856, 0.0774], ["Si", 0.0926, 0.9368, 0.1833], ["O", 0.7083, 0.1689, 0.4107], ["O", 0.1663, 0.9639, 0.6176], ["Al", 0.3925, 0.4472, 0.1468], ["Al", 0.1412, 0.4457, 0.7802], ["O", 0.9127, 0.9327, 0.5274], ["O", 0.1573, 0.9274, 0.3112], ["Al", 0.8617, 0.4385, 0.8291], ["Al", 0.5247, 0.8012, 0.2505], ["O", 0.922, 0.4016, 0.2757], ["O", 0.8156, 0.9517, 0.094], ["O", 0.1385, 0.7642, 0.4651], ["O", 0.1938, 0.5736, 0.8569], ["O", 0.7452, 0.8877, 0.6915], ["O", 0.2333, 0.7413, 0.0078], ["O", 0.3888, 0.043, 0.202], ["O", 0.7652, 0.4368, 0.7012], ["Al", 0.6826, 0.8092, 0.8066], ["Si", 0.4268, 0.7095, 0.6412], ["O", 0.2005, 0.9577, 0.0946], ["O", 0.8054, 0.1224, 0.6276], ["O", 0.968, 0.9888, 0.769], ["Al", 0.9427, 0.7031, 0.2163], ["Al", 0.0185, 0.6819, 0.4278], ["O", 0.7017, 0.3899, 0.3236], ["Si", 0.4034, 0.3344, 0.3795], ["O", 0.9161, 0.7755, 0.3614], ["O", 0.9936, 0.4797, 0.743], ["O", 0.8495, 0.6942, 0.096], ["Si", 0.5379, 0.9553, 0.9665], ["Al", 0.2541, 0.4935, 0.9707], ["O", 0.597, 0.0797, 0.9541], ["O", 0.6368, 0.2604, 0.7899], ["Al", 0.7305, 0.8306, 0.0925], ["Al", 0.5314, 0.5658, 0.4549], ["Al", 0.6522, 0.892, 0.57], ["Si", 0.9886, 0.5884, 0.6462], ["O", 0.6387, 0.281, 0.5706], ["Al", 0.7336, 0.5865, 0.642], ["O", 0.9935, 0.5506, 0.5064], ["O", 0.5147, 0.9248, 0.3586], ["Si", 0.8703, 0.6862, 0.9557], ["Al", 0.421, 0.8797, 0.4836], ["Al", 0.868, 0.9886, 0.6631], ["O", 0.2909, 0.5589, 0.1064], ["Al", 0.1729, 0.8042, 0.6327], ["O", 0.8402, 0.9935, 0.3123], ["O", 0.6568, 0.6669, 0.7477], ["O", 0.7641, 0.7829, 0.9326], ["O", 0.5372, 0.4757, 0.1545], ["O", 0.6066, 0.0345, 0.5597], ["O", 0.4166, 0.7507, 0.1555], ["O", 0.8214, 0.1743, 0.1426], ["O", 0.0968, 0.6714, 0.663], ["O", 0.4273, 0.6044, 0.5528], ["O", 0.5571, 0.8798, 0.8508], ["O", 0.4091, 0.2076, 0.8717], ["O", 0.9981, 0.7172, 0.9174], ["O", 0.3662, 0.0556, 0.6828], ["Si", 0.8522, 0.8967, 0.41], ["O", 0.3653, 0.3911, 0.006], ["Si", 0.6972, 0.1406, 0.5456], ["Si", 0.6433, 0.3551, 0.6936], ["Si", 0.2157, 0.8057, 0.3491], ["O", 0.2706, 0.1726, 0.0629], ["O", 0.0087, 0.0481, 0.177], ["O", 0.0321, 0.5994, 0.3004], ["Si", 0.2675, 0.0591, 0.5841], ["O", 0.5467, 0.6729, 0.3484], ["O", 0.7285, 0.8298, 0.4497], ["O", 0.6779, 0.5925, 0.5017], ["O", 0.3403, 0.3753, 0.2649], ["O", 0.8003, 0.5939, 0.2906], ["O", 0.6816, 0.7827, 0.2311], ["O", 0.1799, 0.3664, 0.9062], ["O", 0.2098, 0.7176, 0.2407], ["O", 0.5519, 0.4593, 0.7019], ["Al", 0.2893, 0.2653, 0.9508], ["Al", 0.7915, 0.2821, 0.045], ["O", 0.1998, 0.0857, 0.8446], ["O", 0.3234, 0.7999, 0.6124], ["Si", 0.1947, 0.3131, 0.5375], ["O", 0.5928, 0.52, 0.9401], ["Al", 0.561, 0.2149, 0.908], ["O", 0.7593, 0.4364, 0.1128], ["Al", 0.1445, 0.7247, 0.8888], ["Al", 0.3469, 0.0712, 0.8298], ["Si", 0.8668, 0.0462, 0.1796], ["Al", 0.5492, 0.572, 0.8055], ["O", 0.8675, 0.6514, 0.6536], ["O", 0.1873, 0.3852, 0.6556], ["O", 0.0241, 0.8189, 0.1622], ["O", 0.524, 0.8101, 0.5845], ["Al", 0.4419, 0.06, 0.34], ["O", 0.1667, 0.8376, 0.7896], ["O", 0.3479, 0.0217, 0.4688], ["Si", 0.6239, 0.4448, 0.0522], ["Al", 0.7006, 0.6927, 0.3592], ["O", 0.4817, 0.2134, 0.3627]]}, "structure_after_r2scan": {"lattice_angstrom": [[12.056, 0.014, -0.168], [0.014, 11.243, 0.031], [-0.168, 0.031, 11.168]], "sites_fractional": [["Al", 0.5911, 0.2954, 0.3912], ["O", 0.3889, 0.9923, 0.9672], ["O", 0.838, 0.5565, 0.906], ["O", 0.2189, 0.1941, 0.5714], ["O", 0.4182, 0.6142, 0.798], ["O", 0.3476, 0.8158, 0.4419], ["Al", 0.1042, 0.009, 0.7544], ["Al", 0.0163, 0.4519, 0.3684], ["O", 0.1069, 0.3451, 0.4199], ["Si", 0.7897, 0.435, 0.2725], ["O", 0.3172, 0.3645, 0.4715], ["O", 0.8614, 0.3076, 0.9248], ["Si", 0.3153, 0.0657, 0.0832], ["Si", 0.3006, 0.731, 0.1143], ["O", 0.506, 0.4323, 0.4055], ["O", 0.634, 0.2825, 0.0159], ["O", 0.5896, 0.9078, 0.1002], ["Si", 0.1101, 0.9561, 0.1961], ["O", 0.6117, 0.1315, 0.3901], ["O", 0.1753, 0.9741, 0.5983], ["Al", 0.405, 0.4743, 0.1202], ["Al", 0.1402, 0.4706, 0.768], ["O", 0.9146, 0.9013, 0.5532], ["O", 0.1909, 0.941, 0.3158], ["Al", 0.8654, 0.4275, 0.8325], ["Al", 0.5336, 0.8154, 0.2391], ["O", 0.916, 0.394, 0.2769], ["O", 0.8371, 0.9381, 0.113], ["O", 0.1482, 0.7684, 0.4605], ["O", 0.1837, 0.6075, 0.8382], ["O", 0.7373, 0.8776, 0.719], ["O", 0.2212, 0.7795, 0.008], ["O", 0.401, 0.0553, 0.1916], ["O", 0.7669, 0.4173, 0.6971], ["Al", 0.6761, 0.7887, 0.8334], ["Si", 0.407, 0.6947, 0.6604], ["O", 0.1964, 0.0027, 0.0963], ["O", 0.7723, 0.0843, 0.5842], ["O", 0.9649, 0.039, 0.7521], ["Al", 0.9782, 0.7115, 0.2238], ["Al", 0.0309, 0.6763, 0.4517], ["O", 0.7124, 0.3434, 0.3392], ["Si", 0.3888, 0.3682, 0.3562], ["O", 0.9232, 0.7658, 0.3698], ["O", 0.99, 0.4789, 0.7476], ["O", 0.8852, 0.6621, 0.1177], ["Si", 0.5253, 0.9413, 0.9743], ["Al", 0.3107, 0.5438, 0.9028], ["O", 0.5913, 0.0535, 0.9265], ["O", 0.654, 0.2302, 0.7813], ["Al", 0.7289, 0.8423, 0.105], ["Al", 0.5149, 0.5796, 0.4586], ["Al", 0.6471, 0.8569, 0.5934], ["Si", 0.9619, 0.5802, 0.6402], ["O", 0.6255, 0.2602, 0.5585], ["Al", 0.7185, 0.5702, 0.6498], ["O", 0.9683, 0.5299, 0.5028], ["O", 0.5142, 0.9276, 0.3502], ["Si", 0.8764, 0.674, 0.9745], ["Al", 0.4492, 0.912, 0.4936], ["Al", 0.8572, 0.9835, 0.6691], ["O", 0.3265, 0.5955, 0.0591], ["Al", 0.1633, 0.8095, 0.6266], ["O", 0.8396, 0.9893, 0.3376], ["O", 0.644, 0.653, 0.7573], ["O", 0.7623, 0.7676, 0.9627], ["O", 0.5435, 0.4566, 0.1613], ["O", 0.5771, 0.9959, 0.5675], ["O", 0.4202, 0.7884, 0.1378], ["O", 0.8231, 0.1645, 0.1583], ["O", 0.0547, 0.683, 0.6221], ["O", 0.4169, 0.5917, 0.5651], ["O", 0.5461, 0.8342, 0.8818], ["O", 0.4233, 0.2083, 0.8516], ["O", 0.9871, 0.7253, 0.9202], ["O", 0.3724, 0.0324, 0.6783], ["Si", 0.8528, 0.8776, 0.4284], ["O", 0.4057, 0.4221, 0.9695], ["Si", 0.6533, 0.1102, 0.5284], ["Si", 0.6516, 0.333, 0.6871], ["Si", 0.2384, 0.8124, 0.3611], ["O", 0.2972, 0.2012, 0.0429], ["O", 0.0121, 0.0533, 0.2111], ["O", 0.0491, 0.5986, 0.3123], ["Si", 0.28, 0.0661, 0.5733], ["O", 0.5368, 0.6833, 0.345], ["O", 0.7284, 0.8163, 0.4645], ["O", 0.6546, 0.595, 0.5118], ["O", 0.332, 0.4276, 0.2411], ["O", 0.7727, 0.5681, 0.3138], ["O", 0.6845, 0.7733, 0.2337], ["O", 0.2284, 0.3982, 0.8694], ["O", 0.2472, 0.7219, 0.2476], ["O", 0.5632, 0.4386, 0.7032], ["Al", 0.3245, 0.2959, 0.9277], ["Al", 0.7942, 0.2699, 0.0516], ["O", 0.2055, 0.0937, 0.8265], ["O", 0.295, 0.7623, 0.672], ["Si", 0.1985, 0.3308, 0.5249], ["O", 0.6161, 0.5108, 0.9488], ["Al", 0.568, 0.1984, 0.896], ["O", 0.7555, 0.4154, 0.1236], ["Al", 0.1259, 0.7475, 0.8923], ["Al", 0.3455, 0.0717, 0.8235], ["Si", 0.877, 0.0403, 0.2036], ["Al", 0.5508, 0.5458, 0.8163], ["O", 0.845, 0.6385, 0.6586], ["O", 0.1752, 0.4212, 0.6311], ["O", 0.0534, 0.8293, 0.1726], ["O", 0.5068, 0.7967, 0.612], ["Al", 0.4634, 0.0798, 0.33], ["O", 0.1228, 0.8531, 0.776], ["O", 0.3675, 0.0506, 0.4606], ["Si", 0.6283, 0.4239, 0.0604], ["Al", 0.6886, 0.6803, 0.3648], ["O", 0.4535, 0.2435, 0.3298]]}, "run_times": ["r²SCAN and HSE06 on the channel's crystal in our DFT code (8 atoms): 46 s on 16 vCPUs (Intel Xeon).", "melt, quench and vibrations of the glass with PET-MAD, 6 runs (116 atoms): 2,317 to 2,415 s each on 4 vCPUs (AMD EPYC).", "r²SCAN relaxation of the glass in our DFT code, 6 runs (116 atoms): 118 to 211 s each on 16 vCPUs (AMD EPYC, Intel Xeon).", "levels of the glass in our DFT code, once with HSE06 and twice with dielectric-dependent PBE0, 6 runs (116 atoms): 167 to 314 s each on 16 vCPUs (AMD EPYC, Intel Xeon).", "melt and quench of the insulator on the channel with PET-MAD, 10 runs (254 atoms): 567 to 1,715 s each on 16 vCPUs (AMD EPYC, Intel Xeon).", "r²SCAN relaxation of the stack in our DFT code, 10 runs (254 atoms): 261 to 694 s each on 16 vCPUs (Intel Xeon)."]}